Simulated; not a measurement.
{"formula": "Hf7TiO16", "space_group": "P1", "property": "point defect", "of": {"defect": "interstitial Ti"}, "method": {"name": "r²SCAN supercell at one k-point, searched from several starting structures in PBEsol, relaxed in VASP, given its energies by single points in our DFT code, corrected for its size, and set against HSE06's band edges", "program": "VASP 6.6.1 for the supercells' structures, with our DFT code for their energies, our DFT code for the band edges and the permittivity, our DFT code for the search for higher spins, and pydefect 0.10.1 for the correction", "known_error": "This sort of defect wasn't checked systematically, but donors' levels deeper than 0.1 eV were 0.4 eV from measured ones on average, and anion vacancies' 0.6 eV; formation energies were 0.5 eV off for Schottky and Frenkel pairs, nearly all in halides, and a like calculation of neutral oxygen vacancies was 0.8 eV off. All those tests but the oxygen vacancies' had VASP's energies for the supercells, and not our DFT code's. For those energies the cells weren't relaxed again in our DFT code, which would usually change the energies only slightly. A capture's relaxation and emission peak are more sensitive to that."}, "notes": ["Charges from +4 to +2 were calculated, in a supercell of 96 atoms whose images lie 10.1 Å apart. There, at one mean-value k-point, away from Γ, VASP relaxed eight defect structures with PBEsol, and then, with r²SCAN, the best at each charge that the defect held. A relaxation stops, often at its first step in the second functional, once it is predicted to gain under 4 meV more in the first or 8 meV in the second, and that gain is counted. One that runs out of steps may have up to 50 meV left. The size correction (after Kumagai and Oba) uses a static permittivity of 22 to 30 by axis.", "Where Ti has a partly filled d or f shell, its levels are less sure, since r²SCAN misplaces such a shell.", "The remaining notes are on the crystal's structure and ground state.", "In a wide-gap oxide of Ti, V, Nb, Ta, Mo or W, the gap in r²SCAN is typically 0 to 15% below the measured edge of absorption, by our tests."], "caution": "Some of these results are doubtful; see the notes after them.", "structure": {"cell": {"a": 7.06, "b": 7.124, "c": 7.235, "alpha": 118.87, "beta": 119.17, "gamma": 90.49}, "sites": [["Hf", "1a", 0, 0, 0], ["Hf", "1a", 0.0075, 0.5163, 0.0634], ["Hf", "1a", 0.0269, 0.5351, 0.5632], ["Hf", "1a", 0.4781, 0.4805, 0.4979], ["Hf", "1a", 0.4913, 0.5043, 0.9958], ["Hf", "1a", 0.5164, 0.0303, 0.5565], ["Hf", "1a", 0.9709, 0.9864, 0.4948], ["Ti", "1a", 0.5167, 0.0335, 0.071], ["O", "1a", 0.0901, 0.3517, 0.2545], ["O", "1a", 0.1578, 0.5201, 0.8902], ["O", "1a", 0.1704, 0.915, 0.8098], ["O", "1a", 0.2937, 0.1664, 0.6597], ["O", "1a", 0.3516, 0.706, 0.3921], ["O", "1a", 0.3646, 0.1249, 0.3001], ["O", "1a", 0.3793, 0.6273, 0.7487], ["O", "1a", 0.4819, 0.3355, 0.1593], ["O", "1a", 0.5891, 0.8594, 0.2433], ["O", "1a", 0.6491, 0.0246, 0.9026], ["O", "1a", 0.6568, 0.4096, 0.7998], ["O", "1a", 0.8001, 0.6686, 0.6678], ["O", "1a", 0.8363, 0.2129, 0.3938], ["O", "1a", 0.8638, 0.6293, 0.3029], ["O", "1a", 0.8755, 0.1294, 0.7555], ["O", "1a", 0.9851, 0.8443, 0.1669]], "relaxed_in": "r²SCAN", "starting_structure": "an ordered model of a disordered alloy, made by putting other elements into a structure from the Materials Project or the Crystallography Open Database and relaxing it with the learned potential PET-OMat"}, "values": {"host_band_gap_eV": 4.75, "stable_charges": [4, 3, 2, 1], "further_charges_may_be_stable": true, "transition_levels": [{"charges": "+4/+3", "above_valence_band_eV": 2.9, "below_conduction_band_eV": 1.85}, {"charges": "+3/+2", "above_valence_band_eV": 3.24, "below_conduction_band_eV": 1.51}, {"charges": "+2/+1", "above_valence_band_eV": null, "below_conduction_band_eV": null}], "formation_energy_with_fermi_level_at_valence_band_top_eV": {"+4": -9.94, "+3": -7.04, "+2": -3.8, "+1": null}, "formation_energy_with_fermi_level_in_mid_gap_eV": -0.45, "growth_for_these_energies": {"favours_the_defect": "most", "chemical_potentials_from_elements_at_0_K_eV": {"Ti": -1.98}, "in_equilibrium_with": ["the phases into which the crystal would decompose, in its place", "solid HfO₂ from the Materials Project", "solid Ti₅O₉"]}, "opposite_growth": {"chemical_potentials_from_elements_at_0_K_eV": {"Ti": -7.78}, "in_equilibrium_with": ["the phases into which the crystal would decompose, in its place", "O₂ gas at 1000 K and 1 bar", "solid HfO₂ from the Materials Project"], "adds_to_formation_energy_eV": 5.8}, "unpaired_electrons": {"+4": 0, "+3": 1, "+2": 2}, "capture_of_a_carrier": {"charge_before": 3, "captures": "hole", "zero_phonon_line_eV": 2.9, "relaxation_energy_eV": 1.01, "mean_phonon_energy_meV": 66, "huang_rhys_factor": 15.3, "classical_barrier_to_nonradiative_capture_eV": 0.88, "emission_peak_if_radiative_eV": 1.89, "emission_width_at_300_K_eV": 0.66}}, "ground_state": {"method": "r²SCAN", "program": "our DFT code", "energy_above_hull_meV_per_atom": 38, "magnetic_order": "none"}, "notes_on_the_results": {"notes": ["Aligned by the mean electrostatic potential, HSE06's valence-band top lies 0.70 eV below r²SCAN's, and its conduction-band bottom 0.61 eV above r²SCAN's, whose gap is 3.43 eV with the supercell's settings. These values leave out spin–orbit coupling, which hardly changes the ground state's gap. Unless it is said below, a deep level stays put while those edges move, so its depth changes by that edge's shift.", "The formation energies and levels are from single points in our DFT code with r²SCAN, at the same k-point, on the structures that VASP relaxed: the perfect cell's and the defect's at charges of +4, +3 and +2. The elements' energies are our DFT code's too, as the chemical potentials are. The structures, the spins, the orbitals that decide which states count, the band masses and the relaxation that follows a capture are VASP's. So are r²SCAN's own gap and band edges above, and the energy by which the perfect crystal traps a carrier, which therefore compares only roughly with the energies here.", "The level (+2/+1) isn't given: a further electron may well be held like the one before it, but this method can't show how deeply. It isn't known whether the defect can turn negative.", "At a charge of +4, it has 6 O at 1.88 to 2.04 Å. At a charge of +3, with one unpaired electron and 90% of the atoms' spin on two Ti, it has 6 O at 1.90 to 2.12 Å. At a charge of +2, with two unpaired electrons and 82% of the atoms' spin on two Ti, it has 6 O at 1.92 to 2.15 Å.", "These energies put the crystal 38 meV per atom above its competing phases of other formulas, so it is taken as level with them, which narrows the chemical potentials' range or fixes them. From its element at 0 K, whatever else that would form, it costs 1.98 eV less.", "Where a closed shell's last filled and first empty orbitals lay close in energy and were at least partly localised, our DFT code relaxed it in r²SCAN both without spin and as a triplet. For the charge of +2, where they lay 0.49 eV apart, the triplet was then relaxed in VASP too, and there it lies 0.30 eV lower than the closed shell, and so takes its place. No state with opposed spins and no net moment was sought.", "At a charge of +3 the defect can capture a hole from the valence-band top, which frees 2.90 eV. The atoms then move, by 2.4 amu^½ Å in mass-weighted distance, and give 1.01 eV to phonons, so the emission peaks at 1.89 eV. Of that relaxation, 0.35 eV is the correction for the cell's size, mostly for the ions' polarisation beyond it. The motion and its forces are only those within the cell. By the forces that set off that motion, the phonons' mean energy is 66 meV, and so the Huang–Rhys factor is 15. That makes the band 0.61 eV wide at half its height in the cold, and 0.66 eV at 300 K. The two states' parabolas cross 0.88 eV up, which is the classical barrier to capture without light. Any error in HSE06's gap passes into these energies. Stiff modes rule the phonons' mean energy, so the Huang–Rhys factor is a lower bound. The hole is taken from its band's edge, though by this method it first traps itself in this crystal, by 0.65 eV, which would lower the zero-phonon line by as much. In our tests in GaN, this method's emission peaks were 0.15 to 0.9 eV too low.", "Whether a charge more negative than +1 is stable isn't known, since that turns on an energy that this method can't give.", "These numbers aren't settled, and are only for information. With the Fermi level at the valence-band top, the formation energy came out at 0.76 eV or less at a charge of +1 and 5.41 eV or less at 0. A bound isn't a run's energy, but that of the next charge with a weakly bound carrier added.", "O₂ is taken as no richer than at 1000 K and 1 bar, and all else is at 0 K. With the Fermi level less than 2.49 eV above the valence-band top its energy is below zero, so it would form until it had pushed the Fermi level back.", "Each charge's spin was chosen in PBEsol, unless a triplet was run as above, and at a k-point that splits degenerate levels, so a higher one may be the true one. Only its likeliest places were calculated, so a lower one may have been missed. Only the nearest neighbours are listed, so longer bonds may be left out. In such a compound of Ti, HSE06's gap may be too wide as well as too narrow, and the levels' depths err with it. The edges' error also passes into the formation energies of charged states, and of those with a shallow or localised carrier."]}, "run_times": {"this_property": ["Our DFT code, r²SCAN single point (24 atoms, 48 k-points): 14 s on 16 vCPUs (AMD EPYC).", "Our DFT code, r²SCAN single point, 4 runs (1 k-point): from 92 s (97 atoms, charged cell) to 3.4 min (97 atoms, spin-polarised, charged cell) on 4 vCPUs (Intel Xeon), summing to 9.3 min.", "Our DFT code, HSE06 single point with band energies (24 atoms, 3×3×3 k-mesh, bands at 2 k-points): 3.2 min on 16 vCPUs (AMD EPYC).", "Our DFT code, r²SCAN single point with band energies (24 atoms, 4×4×4 k-mesh, bands at 4 k-points): 16 s on 16 vCPUs (AMD EPYC).", "Our DFT code, r²SCAN DFPT Γ-point phonons, permittivity and Born charges with their ground state (24 atoms, 48 k-points, further k-points of its own for the field's response): 3.3 min on 16 vCPUs (AMD EPYC).", "pydefect, finite-size charge corrections, 15 runs: 2 to 4 s each on 4 vCPUs, summing to 42 s.", "Our DFT code, r²SCAN relaxation of a supercell's atoms, to compare its spins, 2 runs (97 atoms, 1 k-point, 5 steps): 6.8 min and 15 min (spin-polarised) on 4 vCPUs (Intel Xeon).", "Its runs, timed or not, include those on the perfect crystal, and any on an element, but not those behind its hull of competing phases."]}}